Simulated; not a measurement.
{"formula": "Na3SbSe4", "space_group": "I-43m", "property": "band gap under pressure", "method": {"name": "r²SCAN+rVV10, from cells of slightly less and more volume with the shape and atoms relaxed, at 0 K", "program": "dft", "known_error": "In our tests of r²SCAN on nine mostly stiff crystals without moments, the gap's dE/d ln V was on average 1.0 eV from the measured one and its dE/dP 7 meV per GPa, though a soft crystal's error per GPa can be many times that."}, "notes": ["The slopes leave out spin–orbit coupling, which can change them.", "The remaining notes are on the crystal's structure and ground state.", "The gap in r²SCAN+rVV10 is typically 20 to 30% too narrow, by our tests."], "values": {"gap_slope_with_pressure_meV_per_GPa": -59.5, "gap_slope_with_log_volume_eV": 1.44, "least_direct_gap_slope_with_log_volume_eV": 1.44, "hydrostatic_bulk_modulus_GPa": 24.2}, "structure": {"cell": {"a": 7.425}, "sites": [["Na", "6b", 0, 0.5, 0.5], ["Sb", "2a", 0, 0, 0], ["Se", "8c", 0.1936, 0.1936, 0.1936]], "relaxed_in": "r²SCAN+rVV10", "starting_structure": "a measured one from the Crystallography Open Database"}, "ground_state": {"method": "r²SCAN+rVV10", "program": "dft", "energy_above_hull_meV_per_atom": 0, "band_gap_eV": 1.37, "band_gap_with_spin_orbit_eV": 1.32, "magnetic_order": "none"}, "notes_on_the_results": {"notes": ["With 2% less and more volume (steps of 0.02 in ln V), and the shape and atoms relaxed, the pressure changes by +0.51 and −0.46 GPa, which is a bulk modulus of 24.2 GPa.", "The r²SCAN+rVV10 gap changes by −28 meV when squeezed and by +29 meV when stretched, so dE/d ln V is 1.44 eV and dE/dP is −59.5 meV per GPa.", "The gap stays direct, so the least direct gap has nearly the same slope."]}, "run_times": {"this_property": ["r²SCAN+rVV10 relaxation in a fixed cell, 3 runs (8 atoms, 6×6×6 k-mesh): from 17 s (1 step) to 21 s (3 steps) on 4 vCPUs (AMD EPYC), summing to 55 s.", "r²SCAN+rVV10 single point with band energies, 3 runs (8 atoms, 4×4×4 k-mesh, bands at 22 k-points): 10 to 13 s each on 4 vCPUs (AMD EPYC), summing to 35 s.", "Together these used 6.0 vCPU-minutes."]}}